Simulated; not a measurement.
{"formula": "MgSc2HfS6", "space_group": "R3", "property": "dielectric response", "method": {"name": "r²SCAN perturbation theory, at 0 K", "program": "dft"}, "notes": ["The indices and the reflectance, at normal incidence, hold well below the gap and above the vibrations, and the polarisability is by Clausius and Mossotti's relation. A single permittivity is a mean over directions, and the single index and the reflectance follow from the mean electronic permittivity. The principal indices are listed lowest first, and the birefringence is their spread.", "Tensors have x along a and y in the plane of a and b, and a Born tensor is that of the atom at its site's listed position, with a row for each direction of the field. An element's sites are numbered in the structure's order.", "The listed frequencies are harmonic, at Γ and transverse, with each degenerate set given once. Stability away from Γ wasn't calculated.", "The static permittivity is for a cell that keeps its shape, so it leaves out any part from a piezoelectric strain.", "The values leave out spin–orbit coupling.", "The remaining notes are on the crystal's structure and ground state.", "The gap in r²SCAN is typically 20 to 30% too narrow, by our tests."], "caution": "Some of these results are doubtful; see the notes after them.", "values": {"static_permittivity": 20.9, "electronic_permittivity": 7.09, "ionic_permittivity": 13.8, "refractive_index": 2.66, "principal_refractive_indices": [2.655, 2.655, 2.681], "birefringence": 0.026, "reflectance_below_the_gap": 0.206, "electronic_polarisability_Å3_per_formula_unit": 33.6, "static_permittivity_tensor": [[20.0, 0, 0], [0, 20.0, 0], [0, 0, 22.6]], "electronic_permittivity_tensor": [[7.05, 0, 0], [0, 7.05, 0], [0, 0, 7.19]], "born_charges_e": [{"site": "Mg", "mean": 2.63, "tensor": [[2.59, 0.29, 0], [-0.29, 2.59, 0], [0, 0, 2.71]]}, {"site": "Sc1", "mean": 4.05, "tensor": [[4.46, -0.49, 0], [0.49, 4.46, 0], [0, 0, 3.22]]}, {"site": "Sc2", "mean": 4.37, "tensor": [[3.98, 0.05, 0], [-0.05, 3.98, 0], [0, 0, 5.16]]}, {"site": "Hf", "mean": 5.29, "tensor": [[5.43, 0.16, 0], [-0.16, 5.43, 0], [0, 0, 5.02]]}, {"site": "S1", "mean": -2.8, "tensor": [[-2.68, -0.19, -1.13], [-0.21, -3.11, -0.44], [-1.44, -0.65, -2.6]]}, {"site": "S2", "mean": -2.65, "tensor": [[-3.07, 0.42, -0.03], [0.44, -2.11, 0.63], [-0.12, 0.78, -2.77]]}], "infrared_active_frequencies_cm-1": [102, 111, 144, 150, 160, 168, 204, 210, 241, 253, 254, 266, 284, 295, 295, 324, 335, 360], "permittivity_that_each_adds": [0.53, 0.81, 0.4, 0.47, 1.44, 1.63, 1.25, 0.12, 0.56, 1.12, 2.23, 2.62, 0.06, 0.09, 0.4, 0.04, 0.01, 0.01], "other_optical_frequencies_cm-1": [], "highest_polar_longitudinal_frequency_cm-1": 396}, "structure": {"cell": {"a": 6.434, "c": 17.585}, "sites": [["Mg", "3a", 0, 0, 0], ["Sc", "3a", 0, 0, 0.195], ["Sc", "3a", 0, 0, 0.6977], ["Hf", "3a", 0, 0, 0.5061], ["S", "9b", 0.009, 0.3179, 0.1008], ["S", "9b", 0.0296, 0.6725, 0.2673]], "relaxed_in": "r²SCAN", "starting_structure": "a calculated one from the Alexandria database"}, "ground_state": {"method": "r²SCAN", "program": "dft", "energy_above_hull_meV_per_atom": 51, "magnetic_order": "none"}, "notes_on_the_results": {"notes": ["The k-mesh may be coarse for the vibrations. It wasn't refined further, since a small error in their forces would change the static permittivity by under 4%.", "Of the 13.8 that the ions add to the mean permittivity, 2.62 comes from the vibration at 266 cm⁻¹ (kinetic energy 52% S, 34% Sc and 13% Mg), 2.23 from that at 254 cm⁻¹ (61% S, 19% Mg and 19% Sc) and 1.63 from that at 168 cm⁻¹ (67% S and 32% Sc). The lowest vibration that adds 0.1 or more is at 102 cm⁻¹ (42% Hf, 30% Sc and 24% S), and adds 0.53. The polar vibrations' mean frequency, weighted by what each adds and taken over inverse squares, is 184 cm⁻¹.", "The lowest optical vibration's kinetic energy is 42% Hf, 30% Sc and 24% S, and the highest one's 100% S."], "on_the_method": {"known_error": "In our tests against measurements, in r²SCAN, electronic permittivities over 5, in transition metals' compounds, were typically 16% too high (12 crystals), and static ones from 20 to 40 were 16% off (20, mostly measured at room temperature)."}}, "run_times": {"this_property": ["r²SCAN DFPT Γ-point phonons, permittivity and Born charges with their ground state (10 atoms, 81 k-points, further k-points of its own for the field's response): 23 s on 16 vCPUs (Intel Xeon)."]}}